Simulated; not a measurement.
{"formula": "PbMoO4", "space_group": "I4_1/a", "property": "an insulator's band gap by Slater's half-occupation idea, a semilocal stand-in for GW", "method": {"name": "the DFT-1/2 method, starting from the crystal as relaxed in r²SCAN", "program": "VASP 6.6.1; Quantum ESPRESSO 7.5 for the free atoms' tabulated potentials", "run_in": "PBEsol-1/2", "in_general": "Ferreira, Marques and Teles's method (2008) adds to PBEsol the change in an atom's potential on losing half an electron, cut off to give the widest gap. It is self-consistent, without spin–orbit coupling. Quantum ESPRESSO's atomic code gives that change in the potential, and VASP the levels. Our own scripts trim the change, add it to the PAW data, choose the shells and radii, and find the band edges.", "caveats": ["Its base functional and its rule for d shells were kept here partly because the alternatives overshot measured gaps further, and this crystal may have been among those compared."]}, "structure": {"origin_choice": 2, "cell": {"a": 5.455, "c": 12.067}, "sites": [["Pb", "4a", 0, 0.25, 0.125], ["Mo", "4b", 0, 0.25, 0.625], ["O", "16f", 0.1385, 0.0165, 0.7063]], "relaxed_in": "r²SCAN", "starting_structure": "a measured one from the Crystallography Open Database"}, "values": {"band_gap_in_PBEsol-1/2_in_eV": 3.94, "excess_of_the_least_direct_gap_over_the_band_gap_in_PBEsol-1/2_in_eV": 0.13}, "notes_on_the_results": {"notes": ["Band gap in PBEsol-1/2, by VASP, on the structure that r²SCAN gave: 3.94 eV, indirect, from a point near k = (0.34, 0.4, 0) to a point near k = (0.5, 0.06, 0). The least direct gap is 4.07 eV, at a point near k = (0.47, 0.03, 0). Here k is in the reciprocal axes of the conventional cell.", "In plain PBEsol, the valence top's projection on the atoms' orbitals is 68% O p and 28% Pb s. Half an electron was taken from each of O 2p and Pb 6s.", "The radii were scanned on a coarser k-mesh, where plain PBEsol gives a gap of 2.68 eV. With O 2p's potential cut off at 1.05, 1.23 and 1.44 Å, the gap is 3.77, 3.93 and 3.88 eV, against 2.87 without it, so 1.28 Å was taken, at the peak of a curve through those. With Pb 6s's potential cut off at 1.34, 1.57 and 1.84 Å, the gap is 3.86, 3.94 and 3.88 eV, against 3.36 without it, so 1.59 Å was taken, at the peak of a curve through those.", "With the correction, the projection is 67% O p and 30% Pb s at the valence top, and 72% Mo d, 15% O p and 11% Pb p at the conduction bottom.", "Band gap in r²SCAN itself, by our DFT code in the ground state: 2.99 eV, indirect, from a point near k = (0.34, 0.4, 0) to a point near k = (0.47, 0.03, 0.08)."]}, "run_times": {"this_calculation": ["VASP, PBEsol-1/2 ground state and band-edge search, with the coarser runs that choose the correction (12 atoms, 75 k-points): 7.8 min on 16 vCPUs (AMD EPYC)."]}}